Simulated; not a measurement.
{"formula": "TlV5S8", "space_group": "Cm", "property": "piezoelectric response", "method": {"name": "r²SCAN, from the Berry phases and stresses of strained cells, the Born charges and the vibrations at Γ, at 0 K, with those charges from Berry phases, and with the electronic permittivity in HSE06, in its magnetic order and averaged over that order's domains", "program": "dft", "known_error": "In our tests of r²SCAN on three crystals like wurtzite, d₃₃ was 2 to 20% from the measured one, and a soft crystal's coefficients, or those whose electrons' and atoms' parts largely cancel, can be much further off; none of those tests was on a magnet."}, "notes": ["Perturbation theory here doesn't take r²SCAN with spin, so the electronic permittivity, on which k² and g rest in part, is HSE06's. In our tests HSE06's electronic permittivity was 5% below the measured one in MnO, and 7 to 25% below PBEsol+U's in four oxides.", "The coefficients are the independent ones of one structural domain, in Voigt's notation, with x along a and y in the plane of a and b. e is for a held strain, and d for a free crystal. Both change sign in the inverted crystal.", "The values leave out spin–orbit coupling.", "The remaining notes are on the crystal's structure and ground state.", "r²SCAN can choose the wrong magnetic order, or give one to a crystal that really has none."], "caution": "Some of these results are doubtful; see the notes after them.", "structure": {"cell": {"a": 17.69, "b": 3.495, "c": 8.598, "beta": 105.21}, "sites": [["Tl", "2a", 0, 0, 0], ["V", "2a", 0.1534, 0, 0.4715], ["V", "2a", 0.2067, 0, 0.8414], ["V", "2a", 0.4902, 0, 0.4981], ["V", "2a", 0.7841, 0, 0.1401], ["V", "2a", 0.8462, 0, 0.5097], ["S", "2a", 0.0718, 0, 0.6522], ["S", "2a", 0.2594, 0, 0.3322], ["S", "2a", 0.3327, 0, 0.0032], ["S", "2a", 0.4116, 0, 0.6785], ["S", "2a", 0.5799, 0, 0.3169], ["S", "2a", 0.6586, 0, 0.9797], ["S", "2a", 0.7372, 0, 0.6525], ["S", "2a", 0.9214, 0, 0.3272]], "relaxed_in": "r²SCAN", "starting_structure": "a measured one from the Crystallography Open Database"}, "values": {"largest_longitudinal_e_C_per_m2": 0.24, "largest_longitudinal_d_pC_per_N": 3.3, "largest_shear_d_pC_per_N": 8.0, "size_of_hydrostatic_d_pC_per_N": 1.0, "largest_longitudinal_g_mV_m_per_N": 18.9, "largest_thickness_coupling_k2_percent": 0.3, "largest_shear_thickness_coupling_k2_percent": 1.0, "largest_clamped_film_e31f_C_per_m2": 0.29, "largest_harvesting_figure_GPa": 0.46, "e_C_per_m2": {"e11": 0.16, "e12": 0.12, "e13": -0.12, "e15": -0.03, "e24": -0.17, "e26": 0.19, "e31": 0.11, "e32": 0.02, "e33": -0.1, "e35": -0.13}, "d_pC_per_N": {"d11": 1.7, "d12": 1.0, "d13": -1.9, "d15": -0.5, "d24": -5.4, "d26": 5.9, "d31": 1.2, "d32": 0.3, "d33": -1.0, "d35": -3.4}, "elastic_constants_GPa": {"C11": 115, "C12": 34.8, "C13": 39.5, "C22": 145, "C23": 40.9, "C33": 115, "C44": 44.6, "C55": 35.0, "C66": 43.5, "C15": 1.2, "C25": 7.1, "C35": 13.1, "C46": 12.0}}, "ground_state": {"method": "r²SCAN", "program": "dft", "energy_above_hull_meV_per_atom": 0, "magnetic_order": "ferrimagnetic"}, "notes_on_the_results": {"notes": ["Those differ slightly, which adds to the error of any difference between the runs, and can by itself fail a check.", "For one entry of the Born tensor of the site V5, r²SCAN gives −0.36 e and HSE06 gives 2.55 e. So large a difference is rare in our runs, and either calculation's Born charges may be far off, as may any figure that rests on them.", "The longitudinal e is largest in size along (x, y, z) = (−0.63, 0.76, 0.14), at −0.24 C/m². Of that, −0.18 comes from the electrons with the atoms held, and −0.06 from the atoms' shifts, to which the vibration at 239 cm⁻¹ (93% S, by kinetic energy) gives −0.09.", "A plate's most nearly longitudinal thickness vibration has a coupling k² of up to 0.3%, with the plate's normal along (x, y, z) = (−0.69, −0.69, 0.22). Along it, the static permittivity with the cell held is 18.8, and the stiffness against stretching is 116 GPa. A shear thickness vibration's k² is up to 1.0%, with the normal along b. Its motion is along (x, y, z) = (0.72, 0.00, −0.69), with an e of 0.26 C/m² in size and a stiffness at zero field of 32.0 GPa. The static permittivity along that normal is 22.0.", "In a film that its substrate holds in the plane, the transverse coefficient e₃₁,f, which is the charge on its faces for a stretch in the plane, is up to 0.29 C/m² in size, with the film's normal along (x, y, z) = (−0.16, 0.78, 0.61). With that normal, e₃₁,f is +0.29 C/m² for a stretch along (x, y, z) = (0.65, 0.54, −0.53), against −0.01 for one across that. Of the +0.29, +0.17 comes from the electrons with the atoms held, and +0.12 from the atoms' shifts, to which the vibration at 239 cm⁻¹ (93% S, by kinetic energy) gives +0.11. The harvesting figure e₃₁,f²/ε is up to 0.46 GPa, with the normal along (x, y, z) = (−0.17, 0.77, 0.62), where the film's relative permittivity is 20.5.", "In size, the largest longitudinal d is 3.3 pC/N, along (x, y, z) = (−0.57, 0.80, 0.19). The largest voltage coefficient g of a plate with electrodes on its faces, which is d over the free crystal's permittivity, both along its normal, is 18.9 mV m/N, along (x, y, z) = (−0.65, 0.74, 0.17). The largest shear coefficient of any cut is 8.0 pC/N in size, with the field along b, and the shear in a plane that contains the field. The hydrostatic coefficient, which is the polarisation that an equal pressure on all sides gives, is 1.0 pC/N in size.", "For comparison, the crystal was relaxed again and calculated wholly in PBEsol, with a U of 2.4 eV on V. Its volume there is 1.8% smaller, and its space group is P1. Its gap on the k-mesh is then 0.41 eV. That gives a largest longitudinal e of 0.94 C/m² and d of 10.7 pC/N. That relaxation, and any run in PBEsol with phonons or Berry phases, count in this record's times, but not in its values.", "The remaining notes are on the crystal's structure and ground state.", "Its volume ends 8% larger than in the measured structure from which it began, which is beyond the usual error.", "The crystal's relaxation began in space group C2 with 14 atoms in the primitive cell, and didn't keep that symmetry.", "Calculated moments can open a gap as narrow as this crystal's in one that is really a metal, as r²SCAN's do in TaSe₂, though a real gap may also be wider."]}, "run_times": {"this_property": ["r²SCAN finite-difference Γ-point phonons with their ground state (14 atoms, 176 k-points, spin-polarised): 48 min on 16 vCPUs (Intel Xeon).", "r²SCAN single point with Berry-phase polarisation, 98 runs (14 atoms, spin-polarised): from 28 s (220 k-points) to 4.1 min (390 k-points) on 16 vCPUs, summing to 1.8 h.", "HSE06 single point (14 atoms, 36 k-points, spin-polarised): 75 s on 16 vCPUs (AMD EPYC).", "HSE06 DFPT permittivity and Born charges with their ground state (14 atoms, 36 k-points, further k-points of its own for the field's response, spin-polarised): 35 min on 32 vCPUs (Intel Xeon).", "r²SCAN finite-difference Γ-point phonons with their ground state (14 atoms, 648 k-points, spin-polarised): 4.3 h on 16 vCPUs (Intel Xeon).", "PBEsol+U single point, 16 runs (14 atoms, spin-polarised): from 13 s (24 k-points, light settings) to 56 s (48 k-points) on 4 vCPUs (AMD EPYC), summing to 7.7 min.", "PBEsol+U single point (14 atoms, 192 k-points, spin-polarised): 32 s on 16 vCPUs (AMD EPYC).", "PBEsol+U search for the lowest filling of the orbitals, 2 runs (14 atoms, spin-polarised, light settings): 19 s (16 k-points) and 2.6 min (20 k-points) on 4 vCPUs (AMD EPYC).", "PBEsol+U relaxation, 2 runs (14 atoms, spin-polarised): 44 s (176 k-points, 2 steps) and 62 s (84 k-points, 11 steps) on 16 vCPUs (AMD EPYC).", "PBEsol+U single point with band energies, 2 runs (14 atoms, 176 k-points, spin-polarised): 33 s (bands at 45 k-points) and 55 s (bands at 276 k-points) on 16 vCPUs (AMD EPYC).", "PBEsol+U DFPT Γ-point phonons, permittivity and Born charges with their ground state (14 atoms, 176 k-points, further k-points of its own for the field's response, spin-polarised): 15 min on 16 vCPUs (Intel Xeon).", "PBEsol+U DFPT Γ-point phonons with their ground state (14 atoms, 648 k-points, spin-polarised): 20 min on 16 vCPUs (AMD EPYC).", "PBEsol+U single point with Berry-phase polarisation, 13 runs (14 atoms, 390 k-points, spin-polarised): 50 s to 3.2 min each on 16 vCPUs, summing to 21 min.", "Together these used 145 vCPU-hours."]}}